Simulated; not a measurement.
{"formula": "MoO2", "space_group": "R3m", "property": "relaxed structure and formation energy", "method": {"name": "r²SCAN+U+rVV10 (U = 2.7 eV on Mo)", "program": "our DFT code", "known_error": "On oxides and halides with a U in our tests, it missed measured formation enthalpies by 0.03 eV per atom and volumes by 2% on average. Its competing phases and elements may have used any of our builds. Put on one zero, their energies agreed within 0.13 meV per atom in nine of ten, but about one magnetic run in fifty ended in another state."}, "notes": ["The hull is built from a list of measured and predicted phases of these elements, in the same method. Most of those were relaxed by a learned potential and then loosely by DFT, which in a few left the potential's cell as it was.", "The energies of the metals with a U, and of O₂, F₂ and Cl₂, each have a shift that is fitted to measured formation enthalpies.", "A label such as O1 counts that element's sites, in the structure's order.", "The formation energy is relative to Mo's fitted energy and O₂'s fitted energy.", "In r²SCAN+U, our DFT code puts Mo₂O₃, of which our lists have no measured sample, 0.2 eV per Mo below a mixture of Mo and MoO₂, with the metal at its fitted energy. VASP, whose U acts on other orbitals, puts it 0.1 eV above. So the energy of a reaction in which trivalent Mo changes its valence is unsure by a few tenths of an eV per Mo, which can bear on the energy above the hull. The U also works against Mo–Mo bonds, and removes the pairs of MoO₂'s measured structure.", "In our tests on oxides, the gap in r²SCAN with a U missed measured ones by 0.5 eV on average, and was about as often too wide as too narrow."], "structure": {"cell": {"a": 2.807, "c": 14.768}, "sites": [["Mo", "3a", 0, 0, 0], ["O", "3a", 0, 0, 0.2512], ["O", "3a", 0, 0, 0.4155]], "relaxed_in": "r²SCAN+U+rVV10 (U = 2.7 eV on Mo)", "before_relaxation": {"source": "a calculated one from the Open Quantum Materials Database", "space_group": "R3m", "cell": {"a": 2.82, "c": 14.695}, "sites": [["Mo", "3a", 0, 0, 0], ["O", "3a", 0, 0, 0.2493], ["O", "3a", 0, 0, 0.4173]]}}, "values": {"formation_energy_eV_per_atom": -1.768, "energy_above_hull_meV_per_atom": 299, "band_gap_eV": 0.53, "gap_is_direct": false, "least_direct_gap_eV": 1.71, "density_g_per_cm3": 6.33, "volume_Å3_per_atom": 11.2, "magnetic_order": "none", "dimensions_of_bonding": 2, "is_polar": true, "nearest_neighbours_Å": {"Mo–O": 2.02}, "neighbours": {"Mo": "6 O at 2.02 Å and 6 Mo at 2.81 Å [MoO₆ trigonal prism]", "O1": "3 Mo at 2.02 Å", "O2": "3 Mo at 2.02 Å"}, "lowest_mixture_of_other_formulas": [{"formula": "Mo6O11", "space_group": "P-1", "share_of_atoms": 0.809, "formation_energy_eV_per_atom": -1.982, "structure_is_by_analogy": true}, {"formula": "MoO3", "space_group": "P2_1/c", "share_of_atoms": 0.191, "formation_energy_eV_per_atom": -1.882, "structure_is_from": "the Materials Project"}], "energy_above_that_mixture_meV_per_atom": 195}, "measured": ["Measured on MoO2 (P21/c): density 6.4 g/cm³ (283 K).", "Measured on MoO2 (monoclinic, P21/c): density 6.34 g/cm³.", "Measured on MoO2 (monoclinic (distorted rutile), P21/c): density 6.5 g/cm³.", "Measured on MoO2 (P21/c): formation enthalpy -587.9 kJ/mol (298 K, Kubaschewski thermochemical tables).", "Measured on MoO2 (P21/c): formation enthalpy -588.7 kJ/mol (298 K).", "Measured on MoO2 (P21/c): formation enthalpy -588 kJ/mol, or -2.03 eV/atom (298 K).", "Measured on MoO2 (P21/c): volume 10.83 Å³/atom (diffraction).", "Measured on MoO2 (P21/c): volume 10.96 Å³/atom (diffraction)."], "notes_on_the_results": {"notes": ["DFT reaches this structure both by itself and after a learned potential has taken the relaxation's first steps. No distortion of lower symmetry was looked for, except any that an order of spins or orbitals brings, so the crystal may be unstable against one.", "With a gap as narrow as this crystal's, r²SCAN+U+rVV10 can put the wrong valley lowest, as it does in Ge.", "Through its 6 O, Mo shares edges with 6 Mo.", "The strongest bonds, judged by their lengths, form layers, and the shortest contact between those is O–O at 2.98 Å.", "The crystal lies 299 meV per atom above another structure of this formula, one from the Materials Project in space group P4_2/mnm. That structure has a formation energy of −2.067 eV per atom and 11.5 Å³ per atom, and is listed with 12 atoms in its primitive cell. On its own mesh of k-points, that structure's gap is zero in r²SCAN+U+rVV10 (a full calculation may find another magnetic order, and a gap that differs by about 1 eV).", "The MoO₃ in the mixture lies 24 meV per atom below a measured form, which is in space group Pnma (COD 9014987).", "No lower state came from starting with parallel or opposed spins.", "Occupations of the d shells' natural orbitals, out of 1 for each spin, with U = 2.7 eV on Mo: Mo, 0.58, 0.49 × 2, 0.33 × 2 in both spins.", "The band gap is indirect, from the zone-boundary point k = (0, 0, 1.5) to a point near k = (0.33, 0.33, 0.1). The least direct gap lies at the zone-boundary point k = (0, 0, 1.5). Here k is in the reciprocal axes of the conventional cell."]}, "run_times": {"relaxation_and_ground_state": ["The learned potential PET-MAD, first guess at the structure, which DFT may not use (3 atoms): 7 s on 4 vCPUs (Intel Xeon).", "Our DFT code, r²SCAN+U+rVV10 single point, 7 runs: from 5 s (3 atoms, 392 k-points, light settings) to 7 s (6 atoms, 196 k-points, spin-polarised, light settings) on 4 vCPUs (AMD EPYC), summing to 43 s.", "Our DFT code, r²SCAN+U+rVV10 relaxation, 5 runs (3 atoms): from 5 s (256 k-points, 6 steps) to 8 s (1,323 k-points, 2 steps) on 4 vCPUs (AMD EPYC), summing to 33 s.", "Our DFT code, r²SCAN+U+rVV10 single point with band energies, 2 runs (3 atoms, 1,323 k-points): 6 s (bands at 25 k-points) and 10 s (bands at 398 k-points) on 4 vCPUs (AMD EPYC).", "Together these used 6.6 vCPU-minutes."]}}